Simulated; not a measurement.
{"formula": "Pt5ZnGe", "space_group": "P4/mmm", "property": "orbital make-up of the electronic states", "method": {"name": "r²SCAN, with Löwdin's projections of the states", "program": "our DFT code", "known_error": "In our tests on 61 crystals, our DFT code and VASP agreed within 0.05 eV on a centre and 1 point on a share nine times in ten, but another choice of orbitals often changes a share by 10 to 60% of itself, and typically moves a centre by 0.1 eV, or by 0.3 for an early metal's d and 0.7 for a metal's p."}, "notes": ["Our DFT code projects the states on free atoms' orbitals, made orthogonal by Löwdin's method, and our own script averages over energy, so counts and shares are approximate.", "A shell's centre is the mean energy of the middle 80% of its filled states, over all its element's atoms, and its marks are the means around their 10% and 90% points. Its count includes its share of the bonds, so a formally empty shell has one too.", "In our tests against measurement (in arXiv:1505.05245 and arXiv:2007.11150), r²SCAN put the d states of Zn and Cd 1.6 to 3.2 eV too high.", "Energies are from the Fermi level, and states are counted down to −12 eV, or −17 for Zn 3d, Ge 4s and Ge 4p. A shell may have gaps between its marks, so its centre is a mean and needn't be a level. Weight in a distant band can pull a mark far out, and the centre too.", "Densities of states are of both spins, and are converged to about 5%, except beside narrow peaks and in dips. Those at the Fermi level are averaged over about 0.1 eV, so beside a steep edge they take in its tail.", "The rest of the states lies in shells that aren't named, such as most elements' outer s, or in no orbital, as between the atoms. Most metals' empty p shells aren't projected on, so their neighbours' counts and shares take in part of that weight.", "These states are calculated without spin–orbit coupling, which would split Pt 5d."], "values": {"filled_shells": {"Pt 5d": {"electrons_per_atom": 9.1, "centre_eV": -3.09, "lower_mark_eV": -5.7, "upper_mark_eV": -0.9}, "Zn 3d": {"electrons_per_atom": 10.0, "centre_eV": -6.95, "lower_mark_eV": -7.2, "upper_mark_eV": -5.8}, "Ge 4s": {"electrons_per_atom": 1.4, "centre_eV": -9.7, "lower_mark_eV": -11.3, "upper_mark_eV": -3.0}, "Ge 4p": {"electrons_per_atom": 2.9, "centre_eV": -4.52, "lower_mark_eV": -7.2, "upper_mark_eV": -0.7}}, "states_at_the_fermi_level_per_eV_per_atom": 0.61, "mean_states_per_eV_per_atom_in_ranges_from_the_fermi_level": {"−1.5 to 0 eV": 1.06, "−0.3 to 0 eV": 0.82, "0 to 0.3 eV": 0.48, "0 to 1.5 eV": 0.25}, "shares_at_the_fermi_level_percent": {"Pt 5d": 75, "Ge 4p": 8, "Ge 4s": 1, "the rest": 16}, "states_at_the_fermi_level_per_eV_per_atom_of_its_element": {"Pt 5d": 0.64, "Zn 3d": 0.017, "Ge 4s": 0.049, "Ge 4p": 0.33}}, "structure": {"cell": {"a": 3.906, "c": 7.167}, "sites": [["Pt", "1a", 0, 0, 0], ["Pt", "4i", 0, 0.5, 0.2765], ["Zn", "1c", 0.5, 0.5, 0], ["Ge", "1b", 0, 0, 0.5]], "relaxed_in": "r²SCAN", "starting_structure": "a calculated one from the Open Quantum Materials Database"}, "ground_state": {"method": "r²SCAN", "program": "our DFT code", "energy_above_hull_meV_per_atom": 16, "magnetic_order": "none"}, "notes_on_the_results": {"notes": ["Within 1.5 eV of the Fermi level the density of states, per eV and atom and averaged over about 0.1 eV, is highest (1.75) at −1.45 eV. Within 1.5 eV of the Fermi level it is lowest (0.099) at +1.00 eV."]}, "run_times": {"this_property": ["Our DFT code, r²SCAN single point with density of states (7 atoms, 405 k-points, 2,601-point k-mesh for the density of states): 37 s on 4 vCPUs (AMD EPYC)."]}}